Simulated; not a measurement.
{"formula": "BeH2", "space_group": "Ibam", "property": "a first look at the mean thermal expansion and, from orthorhombic up, each axis's", "method": {"name": "quasi-harmonic phonons in a learned potential, starting from the crystal as relaxed in r²SCAN", "program": "the learned potential PET-MAD", "settings": {"potential": "PET-MAD"}, "run_in": "PET-MAD", "in_general": "The potential, not DFT, relaxes the crystal, whose phonons are calculated with it pulled and pushed. Grüneisen's relation gives the expansion, at the volume of 0 K. A potential's phonons can change erratically with strain. Which axis expands most is often wrong. The potential gives the forces and stresses. Our own scripts relax the crystal and take its compliance and force constants by finite differences, phonopy interpolates those, and the scripts sum over the modes."}, "values": {"mean_linear_thermal_expansion_at_300_K_by_a_learned_potential_in_10⁻⁶/K": null, "mean_linear_thermal_expansion_from_300_to_1000_K_by_a_learned_potential_in_10⁻⁶/K": null, "mean_Grüneisen_parameter_at_300_K_by_a_learned_potential": null, "thermal_pressure_coefficient_at_300_K_by_a_learned_potential_in_MPa/K": null, "Reuss_bulk_modulus_at_300_K_by_a_learned_potential_in_GPa": null, "heat_capacity_at_constant_pressure_at_300_K_by_a_learned_potential_in_J/(K·mol_of_atoms)": null, "thermal_expansion_along_a_at_300_K_by_a_learned_potential_in_10⁻⁶/K": null, "thermal_expansion_along_b_at_300_K_by_a_learned_potential_in_10⁻⁶/K": null, "thermal_expansion_along_c_at_300_K_by_a_learned_potential_in_10⁻⁶/K": null}, "structure": {"cell": {"a": 4.102, "b": 8.953, "c": 7.635}, "sites": [["Be", "4a", 0, 0, 0.25], ["Be", "8j", 0.1225, 0.1681, 0], ["H", "8j", 0.2228, 0.8109, 0], ["H", "16k", 0.2252, 0.0883, 0.1518]], "relaxed_in": "r²SCAN", "starting_structure": "a measured one from the Crystallography Open Database"}, "notes_on_the_results": {"notes": ["Thermal expansion, quasi-harmonic to first order, in the learned potential PET-MAD, which learned r²SCAN. The potential itself relaxed the crystal, to 7.81 Å³ per atom, and every value here is for that structure, which DFT didn't relax. The expansion isn't settled, since some modes change so steeply with strain that the approximation fails by 300 K, as it does near a soft mode or in a very anharmonic crystal. Taken at face value it gives a mean linear coefficient of 21.4 × 10⁻⁶/K. The numbers that follow may be far off, and aren't counted as results. The phonons are on a dense mesh, with the crystal pulled and pushed a little. The axes are those of its cell in Ibam, with a = 4.08, b = 9.02 and c = 7.64 Å. The values along them are very unsure: the length of our pulls alone can part two equivalent directions by 10 × 10⁻⁶/K, as it did when hcp Zr was treated as orthorhombic. It leaves out electrons, spins, defects, melting and other changes of phase, and any anharmonicity beyond the modes' shift with strain.", "At 300 K the mean linear coefficient is 21.4 × 10⁻⁶/K: 28.7 along a, 30.4 along b and 5.0 along c. The mean coefficient is 9.7 at 100 K, 16.8 at 200 K, 25.1 at 400 K and 28.2 at 500 K. By 700 K its length along an axis has changed by over 1.7%, beyond which this first-order theory isn't trusted. At face value, and if the crystal stays solid, it gives an average of 30.6 from 300 to 1000 K, which isn't counted as a result. The modes and the stiffness are kept as at 0 K, so a real crystal's coefficient usually rises further when hot.", "At 300 K the coefficient is the mean Grüneisen parameter, 0.61, times the heat capacity, 1.97 J/(K cm³), over three times the bulk modulus, 18.7 GPa by Reuss's bound, all at the volume that zero-point motion gives at 0 K. The first two multiply to the thermal pressure coefficient, by which the pressure rises at fixed volume: 1.20 MPa/K.", "The lowest third of the modes, at 307 cm⁻¹ on average and with 74% of their kinetic energy on Be, have a Grüneisen parameter of 0.75, and add 18.6 × 10⁻⁶/K to the mean coefficient. For the middle third (860 cm⁻¹, 81% on H) those are 0.24 and 2.3, and for the highest (1732 cm⁻¹, 93% on H) 0.53 and 0.5.", "If the cell were held, the thermal pressure would grow by 0.99 along a, 1.89 along b and 0.77 along c, in MPa/K. The compliances that turn that into strain, at the volume of 0 K, are S₁₁ = 27.6, S₂₂ = 16.6, S₃₃ = 12.5, S₁₂ = 0.83, S₁₃ = −0.12 and S₂₃ = −2.34 per TPa.", "Zero-point motion changes the static crystal's volume by +5.66%, and warming to 300 K by a further +1.12%. That takes the bulk modulus from the static crystal's 24.9 GPa to 17.4. The heat capacity at 300 K is 9.8 J/(K·mol of atoms) at constant volume, and 9.9 at constant pressure."]}, "run_times": {"this_calculation": ["The learned potential PET-MAD, relaxation (18 atoms): 16 s on 4 vCPUs (Intel Xeon).", "The learned potential PET-MAD, relaxation, and quasi-harmonic phonons in supercells (18-atom unit cell): 5.4 min on 4 vCPUs (Intel Xeon).", "Together these used 23 vCPU-minutes."]}}